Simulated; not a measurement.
{"formula": "ZnInGaTe3S", "space_group": "P1", "property": "orbital make-up of the electronic states", "method": {"name": "r²SCAN+rVV10, with Löwdin's projections of the states", "program": "our DFT code", "known_error": "In our tests on 61 crystals, our DFT code and VASP agreed within 0.05 eV on a centre and 1 point on a share nine times in ten, but another choice of orbitals often changes a share by 10 to 60% of itself, and typically moves a centre by 0.1 eV, or by 0.3 for an early metal's d and 0.7 for a metal's p."}, "notes": ["Our DFT code projects the states on free atoms' orbitals, made orthogonal by Löwdin's method, and our own script averages over energy, so counts and shares are approximate.", "A shell's centre is the mean energy of the middle 80% of its filled states, over all its element's atoms, and its marks are the means around their 10% and 90% points. Its count includes its share of the bonds, so a formally empty shell has one too.", "In our tests against measurement (in arXiv:1505.05245 and arXiv:2007.11150), r²SCAN put the d states of Zn and Cd 1.6 to 3.2 eV too high.", "Energies are from the valence-band top, and states are counted down to −17 eV. A shell may have gaps between its marks, so its centre is a mean and needn't be a level. Weight in a distant band can pull a mark far out, and the centre too.", "The shares of the highest filled and the lowest empty state are means over any states that are degenerate with them. Those within 0.3 eV can differ, since a flatter band nearby can outweigh that state.", "The rest of the states lies in shells that aren't named, such as most elements' outer s, or in no orbital, as between the atoms. Most metals' empty p shells aren't projected on, so their neighbours' counts and shares take in part of that weight.", "These states are calculated without spin–orbit coupling, which would split In 5p and Te 5p.", "The remaining notes are on the crystal's structure and ground state.", "The gap in r²SCAN+rVV10 is typically 20 to 30% too narrow, by our tests.", "With spin–orbit coupling a gap in r²SCAN+rVV10 is usually too narrow, so it needn't be nearer the real one than the gap without."], "structure": {"cell": {"a": 5.995, "b": 6.001, "c": 7.109, "alpha": 113.42, "beta": 114.85, "gamma": 91.76}, "sites": [["Zn", "1a", 0, 0, 0], ["In", "1a", 0.4643, 0.4659, 0.9935], ["Ga", "1a", 0.6971, 0.2379, 0.473], ["Te", "1a", 0.0894, 0.6189, 0.7099], ["Te", "1a", 0.581, 0.062, 0.7119], ["Te", "1a", 0.8795, 0.8778, 0.2706], ["S", "1a", 0.3517, 0.3422, 0.2478]], "relaxed_in": "r²SCAN+rVV10", "starting_structure": "a calculated one from the Open Quantum Materials Database"}, "values": {"filled_shells": {"Zn 3d": {"electrons_per_atom": 10.0, "centre_eV": -6.77, "lower_mark_eV": -6.9, "upper_mark_eV": -6.5}, "In 5s": {"electrons_per_atom": 1.1, "centre_eV": -6.02, "lower_mark_eV": -11.6, "upper_mark_eV": -3.3}, "In 5p": {"electrons_per_atom": 1.7, "centre_eV": null, "lower_mark_eV": null, "upper_mark_eV": -1.2}, "Ga 4s": {"electrons_per_atom": 1.1, "centre_eV": -7.07, "lower_mark_eV": -12.3, "upper_mark_eV": -4.1}, "Ga 4p": {"electrons_per_atom": 1.9, "centre_eV": null, "lower_mark_eV": null, "upper_mark_eV": -1.5}, "Te 5s": {"electrons_per_atom": 1.7, "centre_eV": -10.73, "lower_mark_eV": -11.6, "upper_mark_eV": -6.4}, "Te 5p": {"electrons_per_atom": 4.5, "centre_eV": -2.16, "lower_mark_eV": -5.1, "upper_mark_eV": -0.5}, "S 3p": {"electrons_per_atom": 4.8, "centre_eV": -3.05, "lower_mark_eV": -6.0, "upper_mark_eV": -1.2}}, "shares_within_0.3_eV_of_the_valence_band_top_percent": {"Te 5p": 82, "S 3p": 8, "In 5p": 3, "Te 5s": 2, "Ga 4p": 2, "Zn 3d": 1, "the rest": 3}, "shares_within_0.3_eV_of_the_conduction_band_bottom_percent": {"In 5s": 30, "Te 5p": 24, "Te 5s": 6, "S 3p": 6, "Ga 4p": 6, "In 5p": 3, "Ga 4s": 2, "the rest": 23}, "shares_of_the_highest_filled_state_percent": {"Te 5p": 79, "S 3p": 12, "Ga 4p": 2, "Te 5s": 2, "In 5p": 1, "Zn 3d": 1, "In 5s": 1, "the rest": 2}, "shares_of_the_lowest_empty_state_percent": {"In 5s": 31, "Te 5p": 20, "Ga 4p": 9, "Te 5s": 5, "S 3p": 4, "In 5p": 3, "Ga 4s": 1, "the rest": 25}}, "ground_state": {"method": "r²SCAN+rVV10", "program": "our DFT code", "energy_above_hull_meV_per_atom": 39, "magnetic_order": "none"}, "notes_on_the_results": {"notes": ["Part of In 5p lies far down, among the s bands, which pull its lower mark down to −11.7 eV, and can pull its centre too, which comes out at −4.67 eV, so neither is given as a value.", "Part of Ga 4p lies far down, among the s bands, which pull its lower mark down to −11.7 eV, and can pull its centre too, which comes out at −5.01 eV, so neither is given as a value."]}, "run_times": {"this_property": ["Our DFT code, r²SCAN+rVV10 single point with density of states (7 atoms, 5×5×5 k-mesh, 1,210-point k-mesh for the density of states): 58 s on 16 vCPUs (AMD EPYC)."]}}